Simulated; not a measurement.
{"material": "amorphous Hf₆₁Al₂₃Ti₁₆ oxide", "family": "amorphous high-κ oxides", "design": {"base": "Hf", "second": "Ti", "second_percent": 16, "third": "Al", "third_percent": 23, "fourth": null, "fourth_percent": 0, "nitrogen": 0}, "nominal_atomic_percent": {"Al": 7.97, "Hf": 21.14, "O": 65.34, "Ti": 5.55}, "method": "One cell of this glass, which learned potentials quenched from the melt and DFT then relaxed. One cell's values scatter about the glass's. Springs kept the hot anions from pairing. So fast a quench leaves more disorder than a real glass has, and the composition may really crystallise or unmix. VASP then calculated the cells in r²SCAN+rVV10 at one k-point, without spin. A cell counts as relaxed if no force is over 0.15 eV/Å. A learned potential proposes how the ions follow a strain or a field, and directions in which it slides are pinned. That can leave one cell's modulus a fifth too high. The moduli are Voigt's averages, an upper bound. Neighbours are counted within 1.32 times the cation's usual distance to its three nearest anions, and their means are over the cations. The mean bond length averages each kind of bond's median. The formation energy is from the elements' crystals and molecules, whose runs had their own cutoff and k-meshes, with no correction. The electrons' responses are plain r²SCAN's. The spectrum is of independent electrons on a finer mesh, with the empty bands raised by HSE06's shift. Tauc's line is fitted where α is 30,000 to 200,000 per cm, and no gap is given where it ends well below the cells' lowest transitions. The index is at 633 nm, from ε∞ in a finite field, with that spectrum's dispersion.", "check_against_measurements": {"summary": "Against measurements on dense films and bulk glasses of oxides and oxynitrides, this method's mean error, and its root-mean-square error in a change, were: density 1% low and 5% (45 cases); Young's modulus 18% low and 21% (29 cases); index 1% high and 3% (34 cases); dielectric constant κ 3% low and 37% (76 cases); Tauc gap 13% low and 23% (31 cases, and 1 with no value). Over amorphous materials of all sorts, they were 1% high and 2% for 50 bond lengths, and 1% high and 13% for 53 coordination numbers. No formation energy or thermal conductivity was compared.", "properties": {"density": {"bar": "met", "least_change_taken_as_resolved": "12%"}, "Young's modulus": {"bar": "missed, with an error in a change of 21% (23% among films), against a bar of 11% and 64% for predicting no change", "least_change_taken_as_resolved": "26%"}, "refractive index": {"bar": "missed, with an error in a change of 4.1% among films, against a bar of 3.5% and 19% for predicting no change", "least_change_taken_as_resolved": "7%"}, "dielectric constant κ": {"bar": "missed, with an error in a change of 37% (45% among films), against a bar of 15% and 90% for predicting no change", "least_change_taken_as_resolved": "57%"}, "Tauc gap": {"bar": "missed, with an error in a change of 23%, against a bar of 9% and 39% for predicting no change", "least_change_taken_as_resolved": "26%"}, "mean bond length": {"bar": "missed, with an error in a change of 2.7% among films, against a bar of 2% and 22% for predicting no change", "least_change_taken_as_resolved": "4%"}, "mean coordination number": {"bar": "missed, with an error in a change of 13% (15% among films), against a bar of 10% and 69% for predicting no change", "least_change_taken_as_resolved": "17%"}}}, "atoms_in_the_cell": {"Al": 8, "Hf": 21, "O": 66, "Ti": 6}, "density_g_per_cm3": 7.365, "youngs_modulus_gpa": 153.635, "mean_coordination": 5.886, "mean_bond_length_angstrom": 2.033, "formation_energy_ev_per_atom": -3.549, "static_dielectric_constant": 16.668, "refractive_index": 2.055, "tauc_gap_ev": 4.331, "bulk_modulus_gpa": 121.558, "shear_modulus_gpa": 59.578, "electronic_dielectric_constant": 4.09, "hse06_gap_between_levels_at_gamma_ev": 4.058, "failures": [], "structure_from_the_learned_potential": {"cubic_cell_side_angstrom": 10.618, "positions_angstrom": {"Al": [[9.899, 3.43, 3.462], [5.485, 2.241, 10.535], [5.819, 1.298, 7.615], [0.014, 5.625, 4.906], [10.542, 8.91, 8.71], [2.024, 2.768, 3.286], [4.92, 6.548, 4.395], [1.921, 7.067, 7.255]], "Hf": [[2.978, 0.362, 9.05], [0.059, 2.263, 6.318], [6.479, 7.495, 1.251], [3.119, 1.244, 5.83], [7.696, 1.403, 1.805], [9.204, 6.153, 7.564], [2.145, 7.437, 3.49], [8.248, 0.565, 4.957], [9.264, 8.093, 4.056], [0.696, 0.241, 2.899], [2.897, 4.696, 5.468], [6.03, 4.332, 7.199], [8.645, 4.22, 0.396], [7.106, 8.776, 8.521], [8.616, 1.39, 9.206], [5.549, 2.384, 4.565], [0.66, 6.068, 10.534], [1.922, 8.776, 0.497], [1.084, 2.838, 0.59], [4.215, 10.526, 2.227], [7.298, 4.816, 3.382]], "O": [[9.198, 4.988, 3.962], [9.882, 2.457, 8.091], [2.679, 5.332, 7.447], [8.028, 9.25, 4.975], [0.271, 9.34, 4.288], [1.952, 1.734, 9.891], [7.267, 2.586, 0.007], [6.872, 1.277, 3.565], [6.774, 3.922, 5.161], [8.485, 8.222, 2.159], [1.73, 6.465, 5.492], [4.592, 3.657, 0.327], [4.105, 8.036, 4.696], [7.04, 0.136, 8.454], [9.207, 0.43, 2.975], [9.612, 10.277, 9.261], [9.863, 0.346, 6.279], [0.29, 9.881, 1.198], [2.627, 9.782, 5.553], [5.563, 1.187, 1.353], [5.453, 8.966, 2.038], [1.0, 4.099, 4.278], [2.439, 1.257, 2.221], [0.643, 6.299, 8.305], [8.962, 8.083, 8.051], [3.419, 2.998, 4.403], [0.358, 2.352, 2.532], [0.75, 8.512, 7.106], [4.971, 5.225, 8.691], [8.402, 3.263, 2.365], [7.346, 5.729, 7.434], [4.755, 6.244, 0.884], [9.352, 2.437, 4.848], [2.47, 3.859, 1.871], [4.691, 2.581, 6.526], [1.632, 0.737, 7.249], [5.506, 3.819, 2.881], [9.475, 6.842, 5.66], [9.342, 5.366, 9.56], [0.259, 6.845, 3.56], [4.778, 1.458, 9.168], [10.52, 7.96, 10.314], [1.343, 1.307, 4.696], [2.548, 7.01, 9.916], [4.34, 0.659, 4.207], [4.286, 0.08, 7.21], [3.489, 5.818, 3.521], [10.441, 4.596, 6.608], [3.477, 10.075, 0.253], [7.45, 5.53, 1.352], [3.476, 7.855, 7.552], [2.442, 9.279, 2.594], [6.009, 8.512, 6.891], [7.826, 8.133, 10.416], [6.63, 1.124, 5.976], [1.597, 9.5, 9.241], [1.703, 6.998, 1.545], [4.751, 5.421, 5.751], [8.08, 0.034, 0.46], [6.396, 6.617, 3.472], [5.556, 7.95, 9.707], [9.736, 2.361, 0.117], [1.963, 3.141, 6.674], [10.47, 4.679, 1.194], [6.91, 2.752, 8.072], [1.477, 4.308, 9.792]], "Ti": [[4.328, 8.891, 6.368], [4.337, 6.607, 9.596], [4.205, 4.584, 1.736], [1.24, 4.402, 7.974], [9.135, 9.172, 0.639], [0.898, 9.967, 6.051]]}}, "structure_relaxed_by_dft": {"cubic_cell_side_angstrom": 10.617, "positions_angstrom": {"Al": [[9.895, 3.442, 3.455], [5.476, 2.251, 10.535], [5.813, 1.295, 7.614], [0.02, 5.633, 4.904], [10.532, 8.902, 8.717], [2.017, 2.75, 3.296], [4.923, 6.548, 4.399], [1.929, 7.066, 7.261]], "Hf": [[2.976, 0.357, 9.042], [0.065, 2.27, 6.307], [6.482, 7.479, 1.248], [3.122, 1.251, 5.823], [7.694, 1.416, 1.801], [9.211, 6.137, 7.565], [2.144, 7.441, 3.486], [8.247, 0.566, 4.948], [9.262, 8.075, 4.059], [0.687, 0.238, 2.906], [2.887, 4.695, 5.465], [6.032, 4.326, 7.189], [8.64, 4.225, 0.394], [7.116, 8.771, 8.533], [8.611, 1.394, 9.201], [5.551, 2.385, 4.556], [0.66, 6.067, 10.54], [1.926, 8.777, 0.498], [1.077, 2.836, 0.59], [4.215, 10.525, 2.224], [7.295, 4.814, 3.377]], "O": [[9.195, 5.003, 3.967], [9.902, 2.457, 8.094], [2.683, 5.332, 7.437], [8.036, 9.248, 4.971], [0.276, 9.327, 4.286], [1.96, 1.727, 9.894], [7.255, 2.602, 0.013], [6.872, 1.27, 3.561], [6.781, 3.92, 5.157], [8.48, 8.227, 2.16], [1.722, 6.475, 5.491], [4.568, 3.66, 0.326], [4.096, 8.03, 4.694], [7.018, 0.131, 8.467], [9.211, 0.439, 2.97], [9.594, 10.272, 9.237], [9.872, 0.353, 6.258], [0.289, 9.883, 1.201], [2.615, 9.787, 5.543], [5.56, 1.195, 1.35], [5.449, 8.956, 2.035], [1.0, 4.101, 4.285], [2.432, 1.252, 2.219], [0.658, 6.29, 8.315], [8.963, 8.066, 8.06], [3.418, 2.992, 4.404], [0.351, 2.359, 2.529], [0.754, 8.506, 7.124], [4.985, 5.221, 8.692], [8.4, 3.272, 2.366], [7.35, 5.728, 7.424], [4.758, 6.238, 0.891], [9.347, 2.447, 4.838], [2.464, 3.854, 1.888], [4.695, 2.581, 6.52], [1.63, 0.734, 7.237], [5.507, 3.81, 2.876], [9.49, 6.845, 5.67], [9.341, 5.361, 9.551], [0.26, 6.843, 3.544], [4.77, 1.466, 9.166], [10.517, 7.953, 10.321], [1.349, 1.336, 4.68], [2.549, 7.013, 9.911], [4.339, 0.656, 4.198], [4.29, 0.094, 7.2], [3.491, 5.814, 3.525], [10.458, 4.593, 6.606], [3.482, 10.074, 0.249], [7.449, 5.539, 1.355], [3.471, 7.875, 7.542], [2.445, 9.281, 2.59], [6.0, 8.51, 6.902], [7.819, 8.148, 10.427], [6.632, 1.128, 5.975], [1.578, 9.508, 9.256], [1.717, 6.989, 1.545], [4.749, 5.408, 5.745], [8.096, 0.054, 0.451], [6.403, 6.619, 3.48], [5.561, 7.932, 9.705], [9.723, 2.367, 0.115], [1.973, 3.132, 6.678], [10.462, 4.677, 1.201], [6.916, 2.744, 8.072], [1.468, 4.302, 9.8]], "Ti": [[4.337, 8.898, 6.355], [4.34, 6.595, 9.611], [4.19, 4.578, 1.748], [1.249, 4.389, 7.979], [9.132, 9.182, 0.656], [0.894, 9.952, 6.058]]}}, "run_times": ["melt and quench on the learned potential PET-MAD-S 1.6 (with VASP's single points, to correct its pressure), 6 runs (98 to 101 atoms): 9,953 to 17,351 s each on 4 vCPUs (AMD EPYC).", "r²SCAN+rVV10 relaxation in VASP, 6 runs (98 to 101 atoms): 328 to 1,413 s each on 16 vCPUs (AMD EPYC, Intel Xeon).", "r²SCAN response to a field in VASP, 4 runs (98 to 101 atoms): 847 to 1,923 s each on 16 vCPUs (AMD EPYC, Intel Xeon).", "r²SCAN+rVV10 force constants in VASP, 4 runs (98 to 101 atoms): 601 to 1,578 s each on 16 vCPUs (AMD EPYC).", "r²SCAN+rVV10 elastic constants in VASP, 6 runs (98 to 101 atoms): 719 to 2,538 s each on 16 vCPUs (AMD EPYC, Intel Xeon).", "HSE06 levels in VASP, 4 runs (98 to 101 atoms): 141 to 320 s each on 16 vCPUs (AMD EPYC, Intel Xeon).", "r²SCAN optical spectrum in VASP, 4 runs (98 to 101 atoms): 606 to 1,064 s each on 16 vCPUs (AMD EPYC, Intel Xeon)."]}